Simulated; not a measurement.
{"formula": "Zn2TeSe", "space_group": "P-4m2", "property": "lattice thermal conductivity", "of": {"temperature_K": 300}, "method": {"name": "the phonons' Boltzmann equation with three-phonon, four-phonon and isotope scattering, and wave-like tunnelling between branches, on forces from r²SCAN+rVV10", "program": "The DFT code, phono3py 4.13 and FourPhonon 1.3, with our own scripts for the force constants", "known_error": "In our test of r²SCAN near 300 K on 44 crystals that are bonded in three dimensions, it lay typically 13% above single crystals' measured values and 50% above polycrystals', and one in ten was off by a factor of 2."}, "notes": ["The conductivity is the ordered model's. Scattering by disorder is left out, so the disordered alloy's may be several times lower, above all where it mixes unlike masses.", "The conductivity is a mean over directions, for the perfect lattice as it is at 0 K, whether or not that survives to this temperature.", "The force constants were fitted to the forces in 128 randomly displaced supercells, with Born charges found by perturbation theory with r²SCAN.", "The strongest bonds set the cubic forces' share, which says little of a loosely held atom.", "The carriers' medians are weighted by the heat that each mode carries, and that of the free path needn't be the product of the other two. These medians follow whichever modes still carry the heat, so more scattering can raise them.", "Branches are counted from the lowest at each wavevector.", "The phonons' mesh has 3,757 wavevectors, and a listed mode's share of the heat is that of all its equivalent wavevectors together. The modes nearest Γ also stand for the longer waves that the mesh misses, so their shares, and those of the lowest frequencies, depend on the mesh. The four-phonon rates are sampled at random, so the lifetime and share of a mode that is scattered mostly that way can be far off.", "The grains' walls are taken to scatter every phonon.", "Wavevectors q are in the reciprocal axes of the conventional cell.", "The values leave out spin–orbit coupling.", "The remaining notes are on the crystal's structure and ground state.", "The gap in r²SCAN+rVV10 is typically 20 to 30% too narrow, by our tests.", "With spin–orbit coupling a gap in r²SCAN+rVV10 is usually too narrow, so it needn't be nearer the real one than the gap without."], "caution": "The crystal's structure or ground state is in some doubt; see the notes after the results.", "values": {"conductivity_W_per_m_K": 13, "conductivity_by_axis_W_per_m_K": {"a": 13, "b": 13, "c": 12}, "isotopically_pure_conductivity_W_per_m_K": 14, "conductivity_in_100_nm_grains_W_per_m_K": 6.1, "lattice_thermal_diffusivity_mm2_per_s": 8.3, "isochoric_heat_capacity_MJ_per_m3_K": 1.57, "heat_carriers": {"median_free_path_nm": 140, "median_speed_km_per_s": 2.1, "median_lifetime_ps": 66, "percent_of_heat_capacity_that_carries_half_the_heat": 1.4}, "frequency_below_which_heat_is_carried_cm-1": {"50%": 39, "90%": 88}, "percent_of_heat_by_frequency_cm-1": {"0 to 20": 13, "20 to 40": 37, "40 to 60": 25, "60 to 80": 12, "80 to 100": 5, "100 to 120": 3, "over 120": 4}, "percent_of_heat_by_branch": {"1": 30, "2": 27, "3": 24, "4": 6, "5": 11, "6": 1, "7 to 12": 1}, "modes_that_carry_the_most_heat": [{"branch": 3, "at": "q = (1/17, 0, 0)", "equivalent_wavevectors": 4, "frequency_cm-1": 20, "speed_km_per_s": 4.2, "lifetime_ps": 230, "percent_of_heat": 2.7}, {"branch": 3, "at": "q = (1/17, 0, 1/13)", "equivalent_wavevectors": 8, "frequency_cm-1": 29, "speed_km_per_s": 4.4, "lifetime_ps": 130, "percent_of_heat": 2.6}, {"branch": 3, "at": "q = (1/17, 1/17, 1/13)", "equivalent_wavevectors": 8, "frequency_cm-1": 33, "speed_km_per_s": 4.0, "lifetime_ps": 150, "percent_of_heat": 2.2}, {"branch": 2, "at": "q = (1/17, 0, 1/13)", "equivalent_wavevectors": 8, "frequency_cm-1": 13, "speed_km_per_s": 2.1, "lifetime_ps": 360, "percent_of_heat": 1.8}, {"branch": 1, "at": "q = (1/17, 0, 0)", "equivalent_wavevectors": 4, "frequency_cm-1": 8, "speed_km_per_s": 1.7, "lifetime_ps": 820, "percent_of_heat": 1.5}, {"branch": 3, "at": "q = (1/17, 1/17, 0)", "equivalent_wavevectors": 4, "frequency_cm-1": 26, "speed_km_per_s": 3.8, "lifetime_ps": 180, "percent_of_heat": 1.4}, {"branch": 3, "at": "q = (0, 0, 1/13)", "equivalent_wavevectors": 2, "frequency_cm-1": 17, "speed_km_per_s": 3.8, "lifetime_ps": 340, "percent_of_heat": 1.4}, {"branch": 1, "at": "q = (2/17, 1/17, 1/13)", "equivalent_wavevectors": 16, "frequency_cm-1": 23, "speed_km_per_s": 2.3, "lifetime_ps": 140, "percent_of_heat": 1.3}], "heat_capacity_weighted_anharmonic_linewidth_percent_of_frequency": 1.1, "cubic_forces_at_classical_thermal_displacements_percent_of_harmonic": 21, "four_phonon_percent_of_heat_carrying_phonons_scattering": 17, "tunnelling_percent_of_conductivity": 0}, "structure": {"cell": {"a": 4.152, "c": 5.847}, "sites": [["Zn", "2g", 0, 0.5, 0.2686], ["Te", "1a", 0, 0, 0], ["Se", "1c", 0.5, 0.5, 0.5]], "relaxed_in": "r²SCAN+rVV10", "starting_structure": "an ordered model of a disordered alloy, made by putting other elements into a structure from the Materials Project or the Crystallography Open Database and relaxing it with the learned potential PET-OMat"}, "ground_state": {"method": "r²SCAN+rVV10", "program": "dft", "energy_above_hull_meV_per_atom": 25, "magnetic_order": "none"}, "notes_on_the_results": {"notes": ["The conductivity would be 24% higher without four-phonon scattering, and 2% lower in the relaxation-time approximation.", "Our own correction for the longest sound waves, which phono3py's mesh samples poorly, gives 9% of the conductivity.", "A separate calculation of its harmonic spectrum, by frozen waves, found no imaginary mode at its own wavevectors.", "The remaining notes are on the crystal's structure and ground state.", "Another structure of this formula, one from Alexandria in space group I-42d, lies 11 meV per atom below the crystal."]}, "run_times": {"this_property": ["Drawing of randomly displaced supercells: 1 s on 4 vCPUs (AMD EPYC).", "r²SCAN+rVV10 single point, 97 runs: from 7 s (16 atoms, 12 k-points) to 1.9 min (32 atoms, 24 k-points) on 4 vCPUs, summing to 34 min.", "r²SCAN+rVV10 single point, 35 runs: from 6 s to 29 s (both of those: 32 atoms, 2×2×2 k-mesh) on 16 vCPUs, summing to 6.8 min.", "r²SCAN DFPT permittivity and Born charges with their ground state (4 atoms, 216 k-points, 1,000-point k-mesh for the density and further k-points of its own for the field's response): 64 s on 4 vCPUs (AMD EPYC).", "phono3py and FourPhonon, phonon Boltzmann transport with three-phonon scattering and randomly sampled four-phonon processes, after a fit of force constants to given forces (4 atoms, 3,757 three-phonon q-points): 2.6 min on 16 vCPUs (AMD EPYC).", "Together these used 4.8 vCPU-hours."]}}